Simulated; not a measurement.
{"formula": "AlTeS2", "space_group": "R-3m", "property": "electric field gradients and quadrupole couplings", "method": {"name": "r²SCAN", "program": "dft", "known_error": "In our tests on 74 crystals, 83 quadrupole couplings of various elements lay typically 10% from the measured ones, and within 25% four times in five, though small ones can be far off."}, "notes": ["The gradients are for atoms at rest. Vzz is the tensor's principal value of largest size. A coupling is the size of eQVzz/h, for the isotope's tabulated quadrupole moment Q (Stone, IAEA, INDC(NDS)-0833, 2021).", "Spin–orbit coupling is left out, which can move the gradients at and beside Te. In our tests it moved some heavy elements' by next to nothing, and Bi's in Bi₂Se₃ by over half."], "caution": "Some of these results are doubtful; see the notes after them.", "values": {"sites": {"Al": {"Vzz_1e21_V_per_m2": 0.25, "asymmetry": 0.0, "Vzz_axis": "along c", "isotope": "27Al", "quadrupole_coupling_size_MHz": 0.884, "highest_NQR_line_MHz": 0.265}, "Te": {"Vzz_1e21_V_per_m2": 86.0, "asymmetry": 0.0}, "S": {"Vzz_1e21_V_per_m2": 5.45, "asymmetry": 0.0, "isotope": "33S", "quadrupole_coupling_size_MHz": 9.14, "highest_NQR_line_MHz": 4.57}}}, "structure": {"cell": {"a": 3.555, "c": 23.667}, "sites": [["Al", "3a", 0, 0, 0], ["Te", "3b", 0, 0, 0.5], ["S", "6c", 0, 0, 0.3875]], "relaxed_in": "r²SCAN", "starting_structure": "a calculated one from the Open Quantum Materials Database"}, "ground_state": {"method": "r²SCAN", "program": "dft", "energy_above_hull_meV_per_atom": 89, "magnetic_order": "none"}, "notes_on_the_results": {"notes": ["By Löwdin's projections, Al's p orbital along the axis of Vzz holds 0.57 electrons, and the two across it 0.57 each on average. These counts move charge from anions to cations, so they compare only between sites with like neighbours, and to about 0.03 electron. In our tests an imbalance of under 0.2 electron followed the gradient poorly.", "At Te and S, a coarser mesh of k-points may change the gradient by up to a quarter, or by 0.04 × 10²¹ V/m² where it is small."]}, "run_times": {"this_property": ["r²SCAN single point with electric field gradients, 2 runs (4 atoms): 7 s (6,125 k-points) and 13 s (16,000 k-points) on 16 vCPUs (AMD EPYC).", "r²SCAN single point (4 atoms, 2,700 k-points): 16 s on 4 vCPUs (AMD EPYC).", "Together these used 6.4 vCPU-minutes."]}}